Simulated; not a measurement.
{"formula": "Sr2Pd", "space_group": "Pnma", "property": "pair of antisites", "of": {"defect": "Pd and Sr on each other's sites", "charge": 0}, "method": {"name": "r²SCAN supercell, relaxed in a fixed cell", "program": "dft", "known_error": "It wasn't checked against measurement; in our tests larger cells changed it by up to 0.52 eV, and may change it by more where the two atoms aren't neighbours or leave their sites."}, "notes": ["An element's sites are numbered in the order in which the structure lists them."], "structure": {"cell": {"a": 8.36, "b": 4.778, "c": 9.829}, "sites": [["Sr", "4c", 0.0189, 0.25, 0.1675], ["Sr", "4c", 0.1489, 0.25, 0.5685], ["Pd", "4c", 0.2611, 0.25, 0.8804]], "relaxed_in": "r²SCAN", "starting_structure": "a calculated one from the Materials Project"}, "values": {"energy_to_exchange_two_nearby_atoms_eV": null}, "ground_state": {"method": "r²SCAN", "program": "dft", "energy_above_hull_meV_per_atom": 51, "magnetic_order": "none"}, "notes_on_the_results": {"notes": ["Its energy isn't settled. Of the 23 atoms over 5.1 Å away, it moves 11 by more than the 0.5 Å that is allowed. The largest such move is Sr's 1.44 Å, so the supercell may be too small for it, or the crystal unstable. A pair that lies 0.48 eV above the cheapest fails a check. Of the 23 atoms over 5.2 Å away, it moves 1 by more than the 0.5 Å that is allowed. The largest such move is Pd's 0.73 Å, so the supercell may be too small for it, or the crystal unstable. In a supercell of 48 atoms that repeats every 12.7 Å, the calculation gave 1.42 eV for the exchange of Pd–Sr1 (3.67 Å). A lone swap's energy in this crystal may be very different, so nothing here counts as a value. A learned potential (PET-OMat) gave DFT its first guess. Pd–Sr2 (3.11 Å), Pd–Sr2 (3.21 Å), Pd–Sr1 (3.38 Å) and Pd–Sr2 (3.28 Å) don't count, since on relaxing one of the two atoms goes back to its own site. But the exchange of Pd–Sr2 (3.21 Å) then leaves another defect, with an atom of Pd 2.5 Å from the nearest Pd site. That takes only about 0.9 eV, on the relaxation's k-points and with no further check, so the crystal may disorder more easily than its swap suggests.", "The remaining notes are on the crystal's structure and ground state.", "Another structure of this formula, one from Alexandria in space group C2/m, lies 39 meV per atom below the crystal."]}, "run_times": {"this_property": ["The learned potential PET-OMat, relaxations of a supercell with an antisite pair, 2 runs (48 atoms): 62 s (6 defect positions) and 65 s (3 defect positions) on 16 vCPUs (AMD EPYC).", "r²SCAN relaxation in a fixed cell, 12 runs (48 atoms, 16 k-points): from 56 s (4 steps) to 5.2 min (19 steps) on 16 vCPUs, summing to 37 min.", "r²SCAN single point, 18 runs: from 12 s (12 atoms, 64 k-points) to 44 min (48 atoms, 16 k-points, spin-polarised) on 4 vCPUs, summing to 6.9 h.", "r²SCAN single point, 4 runs (48 atoms, 105 k-points): 2.4 to 4.7 min each on 16 vCPUs, summing to 13 min.", "r²SCAN single point, 3 runs (48 atoms): from 9 s (105 k-points) to 13 s (16 k-points, spin-polarised) on one H100 GPU, summing to 35 s.", "Together these used 42 vCPU-hours and 35 s of an H100.", "Its runs, timed or not, include those on the perfect crystal."]}}